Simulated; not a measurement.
{"formula": "Ca3LaCo8P8", "space_group": "P4/mmm", "property": "magnetocrystalline anisotropy and orbital moments", "method": {"name": "r²SCAN with spin–orbit coupling, in the projected form, by second variation, summed by tetrahedra, without the spins' canting", "program": "dft", "known_error": "On 20 ferromagnetic metals in our tests, given their measured structures and orders, it had the measured easy direction for 16 and the anisotropy constant within a factor of two for 10, but another order can reverse its sign. r²SCAN has no unique form for spins that can tilt. On 60 random magnets with small cells, in the DFT code but with smearing, older PAW data and coarser k-meshes, the spin–orbit part in its multicollinear form, which we trust less, differed from the projected form's by a median of 21%, and had the other sign for 6."}, "notes": ["The anisotropy is for 0 K, and includes the dipolar energy. We haven't tested the orbital moments against measurements.", "An element's sites are numbered as they come in the structure.", "The remaining notes are on the crystal's structure and ground state.", "r²SCAN puts the magnetic metals Cr, Fe and Co too low in energy beside many of their compounds, so one that has been made can seem unstable, most of all where that element is among its competing phases.", "r²SCAN can give a metal moments that are too large, or that the real one lacks, and can choose the wrong order."], "caution": "The crystal's structure or ground state is in some doubt; see the notes after the results.", "values": {"anisotropy_constant_MJ_per_m3": -0.54, "anisotropy_energy_meV_per_magnetic_atom": -0.12, "easy_plane_at_right_angles_to": "c", "direction_is_clear_of_the_k_point_error": true, "field_that_turns_it_out_of_the_plane_T": 6.0, "spin_magnetisation_T": 0.23, "orbital_moments_μB": {"spins along c": {"La": -0.006, "Co1": 0.023, "Co2": 0.022}, "spins along a": {"La": 0.003, "Co1": 0.011, "Co2": 0.016}}}, "structure": {"cell": {"a": 3.836, "c": 19.719}, "sites": [["Ca", "1a", 0, 0, 0], ["Ca", "2h", 0.5, 0.5, 0.2417], ["La", "1b", 0, 0, 0.5], ["Co", "4i", 0, 0.5, 0.1208], ["Co", "4i", 0, 0.5, 0.362], ["P", "2g", 0, 0, 0.1769], ["P", "2g", 0, 0, 0.3062], ["P", "2h", 0.5, 0.5, 0.0647], ["P", "2h", 0.5, 0.5, 0.4176]], "relaxed_in": "r²SCAN", "starting_structure": "a guess, made by putting other elements into another crystal's structure, and relaxing or resizing it with learned potentials"}, "ground_state": {"method": "r²SCAN", "program": "dft", "energy_above_hull_meV_per_atom": 1, "magnetic_order": "ferromagnetic", "kind_of_order_is_decided_in_this_method": false}, "notes_on_the_results": {"notes": ["Spin–orbit coupling is added to the collinear state by second variation. In r²SCAN the spin moments within atomic spheres are La 0.04, Co1 0.71, Co2 0.74 μB.", "The spins lie in the plane at right angles to c. Along c they cost 0.122 meV per magnetic atom more, so K = −0.54 MJ/m³, to within about 0.04 from the k-points and how they are summed.", "In meV per magnetic atom, the energy along a less that along c is made of −0.112 from spin–orbit coupling in second variation with smearing, −0.006 from removing the smearing and −0.003 from the dipolar fields between the atoms (without a sample's shape). Half the change in each element's spin–orbit energy is Ca −0.002, La −0.012, Co −0.102, P +0.007. That splits what two elements cause together equally between them, and would add up to the first part if second order were exact.", "Orbital moments are means over a site's atoms, projected on orthogonalised (Löwdin) atomic orbitals, in second variation, and positive where parallel to the atom's spin.", "As a magnet it has no easy axis, and so no magnetic hardness.", "The dipolar part is summed over the spin density of the run without spin–orbit coupling. It leaves out each atom's field on itself, taking an atom to be all the points that lie nearest to it.", "In its projected form, r²SCAN sees the spin density only along the direction that is being tested, so a tilt of the spins away from that direction has no exchange field. Symmetry lets the spins cant when they lie along some of these directions. The projected form leaves out the energy of that canting, which can exceed the whole anisotropy, and reverse its sign.", "The finest k-mesh has 1,296 points. The directions' energies are summed on it by tetrahedra, which have no smearing but converge more slowly with the k-mesh. The density, the spin and orbital moments and the elements' shares have a Gaussian smearing of 0.1 eV. The PAW data and the cutoff, of 561 eV, are the defaults of the DFT code.", "The remaining notes are on the crystal's structure and ground state.", "The magnetic order is undecided, since the lowest states are too close to rank with confidence."]}, "run_times": {"this_property": ["r²SCAN single point (20 atoms, 162 k-points, spin-polarised): 24 s on 8 vCPUs (Intel Xeon).", "NumPy and SciPy, dipolar sum over the spin density: 10 s on 8 vCPUs (Intel Xeon).", "r²SCAN single point with force-theorem magnetic anisotropy, continued from the converged state, 2 runs (20 atoms, 162 k-points, spin-polarised): 74 s and 4.0 min (1,296-point k-mesh for the non-self-consistent bands) on 8 vCPUs (Intel Xeon).", "Together these used 46 vCPU-minutes."]}}